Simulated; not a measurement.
{"formula": "CrRh4AuGa2", "space_group": "P4/mmm", "property": "altermagnetism and spin splitting", "method": {"name": "r²SCAN", "program": "dft", "known_error": "Its classing of a given order agreed with a second analysis for all 137 antiferromagnets in our tests, so it is as sure as the calculated order and structure."}, "notes": ["The values leave out spin–orbit coupling.", "The remaining notes are on the crystal's structure and ground state.", "r²SCAN puts the magnetic metals Cr, Fe and Co too low in energy beside many of their compounds, so one that has been made can seem unstable, most of all where that element is among its competing phases.", "r²SCAN can give a metal moments that are too large, or that the real one lacks, and can choose the wrong order."], "values": {"is_altermagnet": false, "largest_spin_moment_within_a_sphere_μB": 2.47}, "structure": {"cell": {"a": 4.027, "c": 6.957}, "sites": [["Cr", "1a", 0, 0, 0], ["Rh", "4i", 0, 0.5, 0.2314], ["Au", "1d", 0.5, 0.5, 0.5], ["Ga", "1b", 0, 0, 0.5], ["Ga", "1c", 0.5, 0.5, 0]], "relaxed_in": "r²SCAN", "starting_structure": "a calculated one from the Open Quantum Materials Database"}, "ground_state": {"method": "r²SCAN", "program": "dft", "energy_above_hull_meV_per_atom": 57, "magnetic_order": "antiferromagnetic"}, "notes_on_the_results": {"notes": ["In the calculated order, spins are parallel out to 5.69 Å, and opposed in all of the Cr–Cr pairs at 6.96 Å and in all at 8.04 Å. The real crystal's pattern can be another.", "It isn't an altermagnet, since a translation takes one spin's atoms to the other's, which makes the two spins' bands the same at every k-point. None of the orders that were searched is one."]}}